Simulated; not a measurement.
{"step": "HCOOH* → HCOO* + H*", "covered_by": "acac*, 3 in the cell, or 1.9 a nm²", "abbreviations": {"acac": "acetylacetonate, C5H7O2"}, "face": "Rh(111)", "about": "Part of a network of reactions for the thermal atomic layer deposition of Rh on itself. The slab was cut from the crystal at rev-vdW-DF2's lattice (a = 3.811 Å), and is 6.6 Å thick, with its lowest 50% of atoms held. In rev-vdW-DF2's tests of this slab with Cl, CO and an adatom, a finer k-mesh than the energies' moved an energy of adsorption by up to 0.01 eV (0.6%), a wider cell (where the site was the same) by 0.04 eV (2.1%), and more held layers by 0.06 eV (3.0%), where the percentages are of those energies' mean size. The clean slab has no moment in rev-vdW-DF2, but r²SCAN+rVV10 has a magnetic state that is 3 meV an atom lower, which isn't used.", "method": "Plane-wave PAW DFT in our DFT code. rev-vdW-DF2 made the structures and vibrations, from starts that learned potentials proposed, and r²SCAN+rVV10, optB88-vdW and RPBE are single points on those structures. optB88-vdW is close kin to rev-vdW-DF2, so their agreement shows little. RPBE has no dispersion, so it binds large fragments too weakly, to the slab and to each other. A star marks what is adsorbed. Energies are electronic, with no zero-point energy unless they say so. PET-MAD ran with D3 dispersion. The slab is Rh100, with its lowest 50 atoms held, in a cell of 1.57 nm² by 25 Å, with a dipole correction. Its k-mesh is 2×2 shifted for structures and 3×3 for energies, which are extrapolated from a Gaussian smearing of 0.2 eV. Each energy had a search for lower electronic states. rev-vdW-DF2's also tested for a magnet, and the other methods have spin only where it found one. In a bond or a structure the slab's atoms are marked (s) and the layer's (l), and z is from the slab's highest atom under the layer alone. Atoms count as bonded within 1.22 times the sum of their covalent radii plus 0.1 Å, and hollows of different stacking aren't told apart. Wavenumbers are with the slab held still, so by the reduced mass the stretch of a bond to one of its atoms is too low, by up to about half where that atom is much the lighter. The layer is held still too, so the stretch of a heavy atom's bond to one of its light atoms can be several times too low. The layer's copies are spectators, and whatever the equation names is added to them. Every structure has that same count, which stay whole on the slab but are arranged anew, and its energy is taken against the layer alone, as its own search arranged it, which needn't be the lowest way. What is added can squeeze the spectators into the rest of a small cell, which can cost more than on a wide face at this coverage. Only a metal atom that is added, bare or in a complex, may bond to spectators, and not if one of its ligands is their like. Any other bond to one counts as another species, and so as another step. Whether such a layer would form, or last at a process's temperature, isn't tested here. Each reactant and product is at its lowest found, in a cell of its own with the whole layer.", "the_layer_alone_in_rev-vdW-DF2": {"copies_by_their_bonds": {"C to 1 Rh (×3); O to 1 Rh; O to 2 Rh": 3}}, "search": "The learned potential PET-MAD began 18 scans and 40 guesses with the bonds half made, tried tops in 64 further arrangements of the spectators, and refined the lowest. DFT tried 3 of its lowest paths, and a lower one may exist. Moves between sites, of the spectators too, are taken to be faster than the step.", "known_errors": ["Against 15 barriers of small molecules on Ru, Rh, Ir and NiAl, derived from measurements (three are those of functionals that match molecular beams, one of them RPBE), the mean absolute error was 0.41 eV (46% of the mean size) in rev-vdW-DF2, 0.50 (55%) in r²SCAN+rVV10, 0.35 (39%) in optB88-vdW and 0.16 (18%) in RPBE. On average rev-vdW-DF2 put the 7 from the gas 0.56 eV (77%) too low, the 5 splittings on the surface 0.29 eV (31%) too low and the 3 recombinations 0.28 eV (22%) too high. In rev-vdW-DF2, 29 differences between them of over 0.2 eV (0.87 on average) were 58% off, and 86% had the right sign. So rev-vdW-DF2 missed our pass mark (0.2 eV and 25%, with differences under 50% off and 85% right in sign). RPBE met it. Trends between faces are barely tested. No measured case had a halogen, a precursor or a large ligand, or was on Mo or a silicide.", "That check is of clean faces. Among spectators only two values were checked, water's binding among O on Ru and CO's barrier to burning among O on Rh (with 0.44 of a layer, against the measured 0.5), and the mean absolute error was 0.18 eV (20% of the mean size) in rev-vdW-DF2, 0.33 (37%) in r²SCAN+rVV10, 0.18 (21%) in optB88-vdW and 0.27 (30%) in RPBE. These are too few for a pass.", "A lower arrangement may exist. A fragment that is no step's reactant has seldom had such a start.", "Of 161 random states and tops on covered faces, a search twice as long from another seed found one lower by over 0.1 eV for 29 (18%), by 1.12 eV at most, and only a higher one for 25. It found one for 1 of the 2 that had none.", "In 14 random cases with no spin in the narrower cells, VASP's r²SCAN+rVV10 gave the saddles' heights over their two ends within 0.008 eV of this program's on average (1.0% of their mean size), and 0.04 eV at worst."], "outcome": "The top is a saddle that was converged on DFT's forces, with a negative curvature along its mode. DFT relaxations from its two sides gave the structures before and after it. Those could stop at 0.05 eV/Å, so either may be a shelf and no true minimum.", "top_above_the_reactants_eV": {"covered": {"rev-vdW-DF2": 0.27, "r²SCAN+rVV10": 0.27, "optB88-vdW": 0.29, "RPBE": 0.4, "range": "0.13 eV, 42% of their mean size (0.02 eV without RPBE)"}}, "top_above_the_free_molecule_eV": {"covered": {"rev-vdW-DF2": -0.53, "r²SCAN+rVV10": -0.74, "optB88-vdW": -0.6, "RPBE": 0.47, "range": "1.21 eV, 207% of their mean size (0.21 eV without RPBE)", "signs": "differ, but only by RPBE's"}, "clean": {"rev-vdW-DF2": -0.34, "r²SCAN+rVV10": -0.53, "optB88-vdW": -0.36, "RPBE": 0.38}}, "top_above_the_products_eV": {"covered": {"rev-vdW-DF2": 0.82, "r²SCAN+rVV10": 0.97, "optB88-vdW": 0.81, "RPBE": 0.65, "range": "0.32 eV, 39% of their mean size (0.16 eV without RPBE)"}, "clean": {"rev-vdW-DF2": 1.02, "r²SCAN+rVV10": 1.19, "optB88-vdW": 1.02, "RPBE": 0.88}}, "reaction_energy_eV": {"covered": {"rev-vdW-DF2": -0.55, "r²SCAN+rVV10": -0.7, "optB88-vdW": -0.52, "RPBE": -0.25, "range": "0.45 eV, 89% of their mean size (0.18 eV without RPBE)", "signs": "agree"}}, "rise_of_the_top_from_the_clean_face_eV": {"rev-vdW-DF2": -0.19, "r²SCAN+rVV10": -0.21, "optB88-vdW": -0.24, "RPBE": 0.1, "range": "0.34 eV, 184% of their mean size (0.05 eV without RPBE)", "signs": "differ, but only by RPBE's"}, "rates": {"about": "By transition-state theory, at kT/h over the highest in free energy of the top and the two sides, with no tunnelling, diffusion or count of equivalent paths. Where two fragments meet, a constant is per site, and is to be multiplied by both coverages. The adsorbate's atoms vibrate harmonically on a rigid slab, with imaginary modes and those under 50 cm⁻¹ raised to that, which understates the entropy of what is loosely bound. They leave out the layer's own vibrations and the entropy of its arrangements.", "°C": [200, 300, 400], "forward": {"rev-vdW-DF2_zero_point_change_to_the_top_eV": -0.2, "rev-vdW-DF2_prefactor_over_the_top_at_300_°C_per_s": "5.3e+12", "log10_rate_constant_per_s": {"rev-vdW-DF2": [11.9, 12.1, 12.3], "r²SCAN+rVV10": [11.9, 12.1, 12.3], "optB88-vdW": [11.7, 11.9, 12.1], "RPBE": [10.5, 11.0, 11.3], "range": [1.4, 1.1, 1.0], "range_without_RPBE": [0.2, 0.2, 0.2]}}, "backward": {"rev-vdW-DF2_zero_point_change_to_the_top_eV": -0.09, "rev-vdW-DF2_prefactor_over_the_top_at_300_°C_per_s": "4.0e+13", "log10_rate_constant_per_s": {"rev-vdW-DF2": [5.8, 7.2, 8.3], "r²SCAN+rVV10": [4.2, 5.9, 7.1], "optB88-vdW": [5.9, 7.3, 8.3], "RPBE": [7.6, 8.8, 9.6], "range": [3.4, 2.9, 2.5], "range_without_RPBE": [1.7, 1.4, 1.2]}}, "from_the_gas": {"about": "Of an ideal gas that is trapped at every collision, and then either leaves or takes this step, on 15 sites a nm². It assumes a free way to where the path begins, which may be a ready hole in the layer, so the real chance may be orders of magnitude lower.", "collisions_per_site_and_s_at_10_Pa": [12000.0, 11000.0, 10000.0], "log10_chance_per_collision_if_the_way_in_is_free": {"rev-vdW-DF2": [0.0, 0.0, 0.0], "r²SCAN+rVV10": [0.0, 0.0, 0.0], "optB88-vdW": [0.0, 0.0, 0.0], "RPBE": [-7.5, -6.8, -6.3], "range": [7.5, 6.8, 6.3], "range_without_RPBE": [0.0, 0.0, 0.0]}}}, "in_rev-vdW-DF2": {"apart": {"HCOOH*": "O to 1 Rh", "H*": "H to 3 Rh", "HCOO*": "O to 1 Rh (×2)"}, "along_the_path": {"before": {"eV_against_the_top_on_the_structures_mesh": -0.3, "parting_O4–H5_Å": 1.03, "bonded": "O to 1 Rh"}, "top": {"eV_against_the_top_on_the_structures_mesh": 0.0, "parting_O4–H5_Å": 1.47, "bonded": "O to 1 Rh; H to 2 Rh"}, "after": {"eV_against_the_top_on_the_structures_mesh": -0.54, "parting_O4–H5_Å": 2.25, "bonded": "O to 1 Rh (×2); H to 3 Rh"}}, "at_the_top": {"bonds_to_the_slab_Å": {"O1–Rh(s)": [2.09], "H5–Rh(s)": [1.84, 1.92]}, "own_bonds_Å": {"O1–C2": 1.27, "C2–H3": 1.11, "C2–O4": 1.26}, "bader_charge_e": -0.37, "bader_charges_e": {"O1": -1.09, "C2": 1.59, "H3": 0.06, "O4": -1.08, "H5": 0.15}, "work_function_eV": {"the_layer_alone": 4.37, "with_it": 4.33}, "wavenumbers_cm-1": "686i 83 89 143 253 299 338 590 636 802 963 1293 1319 1541 2896", "to_the_nearest_spectators_Å": ["O1–H(l) 2.46", "O4–H(l) 2.67", "C2–O(l) 3.01"], "structure_Å": "O1 0.00 0.00 1.99; C2 -0.21 -0.94 2.81; H3 -0.31 -0.63 3.87; O4 -0.30 -2.18 2.58; H5 0.03 -2.40 1.16; Rh(s) 0.03 -0.21 -0.09; Rh(s) 1.39 -2.57 -0.06; Rh(s) -1.34 -2.60 -0.17; H(l) 1.53 1.84 2.55; H(l) 1.15 -4.42 2.68; O(l) -2.98 -0.22 1.90"}}, "notes": ["Some of the clean face's values are from a cell of another width."], "doubts": ["The barrier to getting through the layer from the gas has no estimate here, and may be what limits this step."], "run_times": ["a search for a fragment's layers with the learned potential PET-MAD (226 atoms): 5,466 s on 16 vCPUs (AMD EPYC).", "anneals by molecular dynamics, and relaxations with a learned potential, and not DFT (142 atoms): 129 s on one shared H100.", "relaxations with a learned potential, and not DFT (142 atoms): 2 s on one shared H100.", "rev-vdW-DF2 relaxation of a slab in our DFT code, 4 runs (142 atoms): 173 to 250 s each on 16 vCPUs (AMD EPYC).", "a run of our DFT code that needed more memory (142 atoms): 953 s on 16 vCPUs (AMD EPYC).", "rev-vdW-DF2 single point on a slab in our DFT code, with a search for lower electronic states (142 atoms): 484 s on 32 vCPUs (AMD EPYC).", "a search for a fragment's poses with the learned potential PET-MAD (105 atoms): 525 s on 16 vCPUs (AMD EPYC).", "a search for a step's saddles with the learned potential PET-MAD, 2 runs (105 to 147 atoms): 1,208 to 1,470 s each on 16 vCPUs (AMD EPYC).", "a search for a fragment's poses among spectators with the learned potential PET-MAD (147 atoms): 821 s on 16 vCPUs (AMD EPYC).", "rev-vdW-DF2 search for a saddle and its ends in our DFT code, with the learned potential PET-MAD choosing the steps (147 atoms): 5,923 s on 16 vCPUs (Intel Xeon).", "rev-vdW-DF2 single point on a slab in our DFT code, with a search for lower electronic states, 3 runs (142 to 147 atoms): 87 to 2,166 s each on 16 vCPUs (AMD EPYC, Intel Xeon).", "r²SCAN+rVV10 single point on a slab in our DFT code, with a search for lower electronic states, 2 runs (142 to 147 atoms): 516 to 609 s each on 16 vCPUs (AMD EPYC, Intel Xeon).", "optB88-vdW single point on a slab in our DFT code, with a search for lower electronic states, 2 runs (142 to 147 atoms): 133 to 153 s each on 16 vCPUs (AMD EPYC).", "RPBE single point on a slab in our DFT code, with a search for lower electronic states, 2 runs (142 to 147 atoms): 143 to 184 s each on 16 vCPUs (AMD EPYC, Intel Xeon).", "rev-vdW-DF2 force constants of an adsorbate by finite differences in our DFT code (147 atoms): 1,636 s on 16 vCPUs (Intel Xeon)."]}